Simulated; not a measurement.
{"subject": "A step of wet etching: the Ti–O bond of TiF₃–OSi(OH)₃, attacked in water by H₃PO₄, with 3 further water molecules", "context": "The cluster is a free molecule that stands for one site of a silicate of Ti, with no lattice to hold it. A metal starts with at most four neighbours here, fewer than it has in many solids, and so may react far more easily than its film. Its levels include its uptake of water, which is taken to be fast, so they aren't like for like with a nonmetal's. It can take up only the case's own few waters, which it shares with any second metal, so it may still have too few. The etchant is met in hot phosphoric acid. Clusters and etchants are crossed systematically, so this needn't be a workable etch, and one step's rate isn't a film's etch rate.", "cluster_smiles": "O[Si](O)(O)[O:2][Ti:1]([F])([F])[F]", "etchant_smiles": "[OH:3]P(O)(O)=O", "numbered_atoms": "1 is the centre, 2 leaves it, and 3 or an atom like it attacks. Protons on N, O, S and halogens are free to move, so the names are of the starting forms.", "total_charge": 0, "method": {"search": "A learned potential (OrbMol-v2), with a correction for the solvent that we fitted to DFT, searched at random for the complexes, intermediates and saddles, with protons passing directly or by way of the other molecules. It kept only paths on which the named etchant breaks the named bond, though a water may bind the centre too, and which leave the cluster's other bonds whole. So an attack by another of the molecules, on another bond or on a capping group may be faster. It also left out structures with a further bridge to a metal, which can be much lower. Most of that search ran on a quicker network that we taught to copy the potential, which then refined the lowest. A second search tried more of the waters on each metal, and other ways of sharing them and their protons, at the minima and saddles of the likelier paths, and a third did so again at those that then seemed to decide the barrier. DFT converged those that seemed clearly lower, and ωB97M-V chose among them. B3LYP-D4 binds each of a metal's ligands about 10 kJ/mol more weakly than ωB97M-V. That, and its liking for H₃O⁺, were then allowed for in choosing those forms, the paths and the side wells. All structures are closed shells, so no path by way of radicals, or of the solid's own electrons and holes, was searched.", "structures_and_vibrations": "B3LYP-D4 in PySCF, in a C-PCM continuum of water with SMD's radii (but at least 2 Å for metals), then converged the lowest candidates, followed each saddle downhill to both its ends by relaxations in short steps, and gave the vibrations, by differences of its forces. Its basis is def2-SVP on H to F, and def2-TZVP on heavier atoms without the main groups' f functions, with diffuse functions on N, chalcogens and halogens. Every structure, vibration and energy here is from DFT or beyond. ", "energies": "Final energies are single points by PySCF, in the def2-TZVPD basis with density fitting, in SMD's continuum of water at 25 °C, with SMD18's radii for Br and I and at least 2 Å for each metal. Elements past Kr have def2's scalar-relativistic core potentials, and there is no other relativity, no spin–orbit coupling and no counterpoise correction. The second continuum is C-PCM, with 1.2 times the van der Waals radii (1.32 Å for H, and at least 2.4 Å for metals) and no surface tensions. The values in a vacuum are on the same structures. There most ions with two or more negative charges don't bind their last electrons, which only the basis holds in. CCSD(T) is a composite estimate of its basis limit in a vacuum, with ωB97M-V's solvation energy added: Hartree–Fock in quadruple zeta, MP2's correlation extrapolated from triple and quadruple zeta (both by PySCF), and Psi4's DLPNO-CCSD(T) less its local MP2 in triple zeta, with its normal cut-offs, but for a tight one on pairs and looser ones on triples. The bases are jun-cc-pV(n+d)Z for H, B to F and Al to Cl, cc-pwCVnZ for the d block, and aug-cc-pwCVnZ less its highest diffuse shell for the heavier p block, with core potentials from Cu on. The d block's outer cores and the heavier p block's d shells are correlated, and other cores are frozen. On 14 small reactions of ours, the local approximation was 0.014 eV (0.6% of their mean size) from canonical CCSD(T) on average, and at most 0.04 eV (3%), and bound every complex a little too weakly.", "charges_and_bond_orders": "Charges, Wiberg's bond orders (both in intrinsic atomic orbitals) and frontier levels are ωB97M-V's in SMD. Atoms are numbered by their lines in that point's own structure, and angles are in degrees.", "free_energies": "A free energy adds to each method's energy the zero-point and thermal terms of a rigid rotor and harmonic oscillator, with Grimme's free-rotor entropy for soft modes, at 1 mol/L. Each state is the lowest arrangement that was found for it, with no symmetry number or entropy of conformers, so values are for one bond. Changes of conformer and of hydrogen bonds, the moves of protons away from an intermediate's centre or within the reactants' and products' complexes, and a metal's uptake of water are all taken to be fast.", "barriers_and_rates": "The barrier is the largest rise in free energy along the path, from the separate reactants, their complex, or any intermediate that is reached before that rise's top. B3LYP-D4, with estimated thermal terms, judges which minima off the path are so reached. But where such a minimum seemed deep enough to raise the barrier, and its way in lay within about 30 kJ/mol of that top, ωB97M-V at 25 °C settles it for all methods. Every method's barrier is along the path that is lowest by ωB97M-V, which needn't be its own lowest. Rates are Eyring's, with no tunnelling or recrossing. The continuum is that of pure water at 25 °C at every temperature, which is a rough stand-in for a hot or concentrated bath, and its own entropy is counted in the energy. Bringing molecules together costs a gas's entropy here, so a barrier from the separate reactants probably grows too fast with temperature, by roughly 15 kJ/mol in 100 K, and these rates give no reliable activation energy."}, "known_errors": "These calculations missed their check against measurements, in every method. On 31 measured rates of molecules in water, ωB97M-V's barriers are 13 kJ/mol (17%) off on average, which is over a hundredfold in rate. It orders 49 of 53 clearly different pairs of molecules' rates rightly, but its differences are about as far off as the measured ones are large. Against 19 etch rates of Si, Ge and their compounds, each taken as one site's barrier, it's 27 kJ/mol (30%) off, and orders only 16 of 21 clear pairs rightly, so it doesn't predict selectivities. Its 22 activation energies are 30 kJ/mol (51%) too low on average. No molecule tested an oxidation, fluoride's attack on Si, or any bond of Si or Ge but Si–O, and nothing tested HfO₂, ZrO₂, a low-k film or any III–V compound but AlN. For metals, ωB97M-V's barriers are 15 kJ/mol (29%) too low on average for eight exchanges on dissolved Al and Ga. Against nine etch rates of metals' oxides they are 44 (54%) too low, and order only 8 of 14 clear pairs rightly. In our own tests, three new searches in place of the one, with an earlier and less thorough way of following them up, moved 102 barriers by 4 kJ/mol (6%) on average, 13 of them by over 10, and by at most 26. Converging and vibrating the structures again in a triple-zeta basis on every atom moved 21 smaller cases' barriers by 1.2 kJ/mol (1.4%) on average, and by at most 4. The forces leave out the grid's response. Adding it, on a finer grid, moved 34 structures' free energies by 0.3 kJ/mol on average (0.4% of a typical barrier), and by at most 3.", "separate_reactants": {"about": "The zero of every level is the cluster alone at 1 mol/L, and the etchant together with its waters at 1 mol/L, each in the continuum. Its metal has taken up no more water there, so the other levels include any that it then binds.", "cluster": {"centre": "Ti6", "centre's_charge": 1.73, "centre's_neighbours": [{"atoms": "Ti6–O5", "group": "O(Si), which leaves", "length_ang": 1.76, "bond_order": 1.07, "charge": -0.83, "hydrogen_bonds_accepted": 0}, {"atoms": "Ti6–F7", "group": "F", "length_ang": 1.775, "bond_order": 0.85, "charge": -0.47, "hydrogen_bonds_accepted": 0, "angle_from_the_leaving_atom": 109}, {"atoms": "Ti6–F8", "group": "F", "length_ang": 1.775, "bond_order": 0.85, "charge": -0.47, "hydrogen_bonds_accepted": 0, "angle_from_the_leaving_atom": 109}, {"atoms": "Ti6–F9", "group": "F", "length_ang": 1.776, "bond_order": 0.85, "charge": -0.47, "hydrogen_bonds_accepted": 0, "angle_from_the_leaving_atom": 109}], "highest_filled_eV": -11.649, "lowest_empty_eV": -0.108}, "etchant_with_its_waters": {"molecules": "H₃PO₄ + 3 H₂O", "highest_filled_eV": -11.023, "imaginary_modes_counted_as_real_per_cm": ["14i"]}}, "mechanism": "binding first: the metal takes a new group, beside its waters or in place of one, and the bond breaks afterwards", "lowest_path_found": [{"point": "the reactants' complex", "molecules": "SiTiH₇O₆F₃ + H₃PO₄ + H₂O", "free_energy_at_25_C_kJ_per_mol": {"ωB97M-V": -39.2, "PBE0-D3(BJ)": -29.1, "r²SCAN-D4": -41.5, "LC-ωPBE-D3(BJ)": -28.8, "ωB97M-V in C-PCM": -52.8}, "energy_without_thermal_terms_by_ωB97M-V_kJ_per_mol": -117.7, "centre": "Ti6", "centre's_charge": 1.61, "centre's_neighbours": [{"atoms": "Ti6–O5", "group": "O(Si), which leaves", "length_ang": 1.801, "bond_order": 1.0, "charge": -0.84, "hydrogen_bonds_accepted": 0}, {"atoms": "Ti6–F7", "group": "F", "length_ang": 1.892, "bond_order": 0.58, "charge": -0.55, "hydrogen_bonds_accepted": 1, "angle_from_the_leaving_atom": 98}, {"atoms": "Ti6–F8", "group": "F", "length_ang": 1.823, "bond_order": 0.76, "charge": -0.52, "hydrogen_bonds_accepted": 0, "angle_from_the_leaving_atom": 100}, {"atoms": "Ti6–F9", "group": "F", "length_ang": 1.815, "bond_order": 0.79, "charge": -0.5, "hydrogen_bonds_accepted": 0, "angle_from_the_leaving_atom": 99}, {"atoms": "Ti6–O15", "group": "OH₂", "length_ang": 2.125, "bond_order": 0.35, "charge": -0.73, "hydrogen_bonds_accepted": 0, "angle_from_the_leaving_atom": 92}, {"atoms": "Ti6–O16", "group": "OH₂", "length_ang": 2.227, "bond_order": 0.26, "charge": -0.71, "hydrogen_bonds_accepted": 0, "angle_from_the_leaving_atom": 174}]}, {"point": "saddle 1", "what": "Between the two ends of its descents, Ti6–O14 forms.", "unstable_mode_per_cm": "53i", "that_mode_mostly_changes": ["Ti6–O14"], "free_energy_at_25_C_kJ_per_mol": {"ωB97M-V": -9.8, "PBE0-D3(BJ)": -9.9, "r²SCAN-D4": -18.3, "LC-ωPBE-D3(BJ)": -5.7, "ωB97M-V in C-PCM": -22.0}, "energy_without_thermal_terms_by_ωB97M-V_kJ_per_mol": -81.4, "centre": "Ti6", "centre's_charge": 1.66, "centre's_neighbours": [{"atoms": "Ti6–O5", "group": "O(Si), which leaves", "length_ang": 1.793, "bond_order": 0.99, "charge": -0.86, "hydrogen_bonds_accepted": 0}, {"atoms": "Ti6–F7", "group": "F", "length_ang": 1.81, "bond_order": 0.8, "charge": -0.5, "hydrogen_bonds_accepted": 0, "angle_from_the_leaving_atom": 97}, {"atoms": "Ti6–F8", "group": "F", "length_ang": 1.852, "bond_order": 0.65, "charge": -0.52, "hydrogen_bonds_accepted": 1, "angle_from_the_leaving_atom": 136}, {"atoms": "Ti6–F9", "group": "F", "length_ang": 1.781, "bond_order": 0.86, "charge": -0.46, "hydrogen_bonds_accepted": 0, "angle_from_the_leaving_atom": 110}, {"atoms": "Ti6–O14", "group": "O(P)", "length_ang": 3.296, "bond_order": 0.03, "charge": -1.03, "hydrogen_bonds_accepted": 1, "angle_from_the_leaving_atom": 71}, {"atoms": "Ti6–O15", "group": "OH₂", "length_ang": 2.11, "bond_order": 0.36, "charge": -0.71, "hydrogen_bonds_accepted": 0, "angle_from_the_leaving_atom": 86}]}, {"point": "intermediate 1", "what": "an intermediate with the bond whole, and a new group other than water on the metal", "molecules": "SiTiH₈PO₉F₃ + 2 H₂O", "free_energy_at_25_C_kJ_per_mol": {"ωB97M-V": -53.0, "PBE0-D3(BJ)": -46.5, "r²SCAN-D4": -58.3, "LC-ωPBE-D3(BJ)": -44.2, "ωB97M-V in C-PCM": -68.7}, "energy_without_thermal_terms_by_ωB97M-V_kJ_per_mol": -126.6, "centre": "Ti6", "centre's_charge": 1.59, "centre's_neighbours": [{"atoms": "Ti6–O5", "group": "O(Si), which leaves", "length_ang": 1.812, "bond_order": 0.97, "charge": -0.85, "hydrogen_bonds_accepted": 0}, {"atoms": "Ti6–F7", "group": "F", "length_ang": 1.825, "bond_order": 0.76, "charge": -0.52, "hydrogen_bonds_accepted": 0, "angle_from_the_leaving_atom": 99}, {"atoms": "Ti6–F8", "group": "F", "length_ang": 1.886, "bond_order": 0.6, "charge": -0.56, "hydrogen_bonds_accepted": 1, "angle_from_the_leaving_atom": 99}, {"atoms": "Ti6–F9", "group": "F", "length_ang": 1.835, "bond_order": 0.73, "charge": -0.54, "hydrogen_bonds_accepted": 0, "angle_from_the_leaving_atom": 100}, {"atoms": "Ti6–O14", "group": "O(P)", "length_ang": 1.998, "bond_order": 0.46, "charge": -0.95, "hydrogen_bonds_accepted": 0, "angle_from_the_leaving_atom": 93}, {"atoms": "Ti6–O15", "group": "OH₂", "length_ang": 2.277, "bond_order": 0.23, "charge": -0.69, "hydrogen_bonds_accepted": 1, "angle_from_the_leaving_atom": 173}]}, {"point": "saddle 2", "what": "Between the two ends of its descents, H28 moves from O17 to O5.", "unstable_mode_per_cm": "594i", "that_mode_mostly_changes": ["O17–H28", "O5–H28"], "free_energy_at_25_C_kJ_per_mol": {"ωB97M-V": -30.4, "PBE0-D3(BJ)": -28.6, "r²SCAN-D4": -43.1, "LC-ωPBE-D3(BJ)": -25.9, "ωB97M-V in C-PCM": -41.6}, "energy_without_thermal_terms_by_ωB97M-V_kJ_per_mol": -101.8, "centre": "Ti6", "centre's_charge": 1.62, "centre's_neighbours": [{"atoms": "Ti6–O5", "group": "OH(Si), which leaves", "length_ang": 2.077, "bond_order": 0.4, "charge": -0.92, "hydrogen_bonds_accepted": 0}, {"atoms": "Ti6–F7", "group": "F", "length_ang": 1.814, "bond_order": 0.8, "charge": -0.49, "hydrogen_bonds_accepted": 0, "angle_from_the_leaving_atom": 176}, {"atoms": "Ti6–F8", "group": "F", "length_ang": 1.805, "bond_order": 0.82, "charge": -0.48, "hydrogen_bonds_accepted": 0, "angle_from_the_leaving_atom": 89}, {"atoms": "Ti6–F9", "group": "F", "length_ang": 1.857, "bond_order": 0.67, "charge": -0.53, "hydrogen_bonds_accepted": 1, "angle_from_the_leaving_atom": 86}, {"atoms": "Ti6–O12", "group": "O(P)", "length_ang": 1.902, "bond_order": 0.68, "charge": -0.9, "hydrogen_bonds_accepted": 0, "angle_from_the_leaving_atom": 88}, {"atoms": "Ti6–O15", "group": "OH₂", "length_ang": 2.127, "bond_order": 0.34, "charge": -0.71, "hydrogen_bonds_accepted": 0, "angle_from_the_leaving_atom": 87}], "other_changing_bonds": [{"atoms": "O5–H28", "length_ang": 1.197, "bond_order": 0.42}, {"atoms": "O17–H28", "length_ang": 1.218, "bond_order": 0.41}]}, {"point": "intermediate 2", "what": "an intermediate with the bond whole, and a new group other than water on the metal", "molecules": "SiTiH₈PO₉F₃ + 2 H₂O", "free_energy_at_25_C_kJ_per_mol": {"ωB97M-V": -35.4, "PBE0-D3(BJ)": -28.6, "r²SCAN-D4": -41.2, "LC-ωPBE-D3(BJ)": -29.3, "ωB97M-V in C-PCM": -48.2}, "energy_without_thermal_terms_by_ωB97M-V_kJ_per_mol": -114.5, "centre": "Ti6", "centre's_charge": 1.63, "centre's_neighbours": [{"atoms": "Ti6–O5", "group": "OH(Si), which leaves", "length_ang": 2.223, "bond_order": 0.26, "charge": -0.87, "hydrogen_bonds_accepted": 0}, {"atoms": "Ti6–F7", "group": "F", "length_ang": 1.819, "bond_order": 0.77, "charge": -0.51, "hydrogen_bonds_accepted": 0, "angle_from_the_leaving_atom": 84}, {"atoms": "Ti6–F8", "group": "F", "length_ang": 1.807, "bond_order": 0.8, "charge": -0.49, "hydrogen_bonds_accepted": 0, "angle_from_the_leaving_atom": 85}, {"atoms": "Ti6–F9", "group": "F", "length_ang": 1.793, "bond_order": 0.85, "charge": -0.47, "hydrogen_bonds_accepted": 0, "angle_from_the_leaving_atom": 177}, {"atoms": "Ti6–O14", "group": "O(P)", "length_ang": 1.928, "bond_order": 0.62, "charge": -0.92, "hydrogen_bonds_accepted": 0, "angle_from_the_leaving_atom": 85}, {"atoms": "Ti6–O15", "group": "OH₂", "length_ang": 2.076, "bond_order": 0.4, "charge": -0.71, "hydrogen_bonds_accepted": 0, "angle_from_the_leaving_atom": 84}]}, {"point": "saddle 3", "what": "Between the two ends of its descents, Ti6–O5 breaks.", "unstable_mode_per_cm": "49i", "that_mode_mostly_changes": ["O5–Ti6"], "free_energy_at_25_C_kJ_per_mol": {"ωB97M-V": 0.6, "PBE0-D3(BJ)": 0.1, "r²SCAN-D4": -7.3, "LC-ωPBE-D3(BJ)": 3.1, "ωB97M-V in C-PCM": -10.7}, "energy_without_thermal_terms_by_ωB97M-V_kJ_per_mol": -76.4, "centre": "Ti6", "centre's_charge": 1.67, "centre's_neighbours": [{"atoms": "Ti6–O5", "group": "OH(Si), which leaves", "length_ang": 3.311, "bond_order": 0, "charge": -0.92, "hydrogen_bonds_accepted": 0}, {"atoms": "Ti6–F7", "group": "F", "length_ang": 1.8, "bond_order": 0.8, "charge": -0.49, "hydrogen_bonds_accepted": 0, "angle_from_the_leaving_atom": 68}, {"atoms": "Ti6–F8", "group": "F", "length_ang": 1.812, "bond_order": 0.79, "charge": -0.5, "hydrogen_bonds_accepted": 0, "angle_from_the_leaving_atom": 97}, {"atoms": "Ti6–F9", "group": "F", "length_ang": 1.774, "bond_order": 0.88, "charge": -0.45, "hydrogen_bonds_accepted": 0, "angle_from_the_leaving_atom": 165}, {"atoms": "Ti6–O14", "group": "O(P)", "length_ang": 1.856, "bond_order": 0.75, "charge": -0.88, "hydrogen_bonds_accepted": 0, "angle_from_the_leaving_atom": 69}, {"atoms": "Ti6–O15", "group": "OH₂", "length_ang": 2.065, "bond_order": 0.41, "charge": -0.72, "hydrogen_bonds_accepted": 0, "angle_from_the_leaving_atom": 75}]}, {"point": "the products' complex", "molecules": "TiH₆PO₆F₃ + SiH₄O₄ + H₂O", "free_energy_at_25_C_kJ_per_mol": {"ωB97M-V": -43.7, "PBE0-D3(BJ)": -36.6, "r²SCAN-D4": -48.4, "LC-ωPBE-D3(BJ)": -36.7, "ωB97M-V in C-PCM": -55.9}, "energy_without_thermal_terms_by_ωB97M-V_kJ_per_mol": -125.2, "centre": "Ti6", "centre's_charge": 1.63, "centre's_neighbours": [{"atoms": "Ti6–O5", "group": "OH(Si), which leaves", "length_ang": 4.181, "bond_order": 0, "charge": -0.89, "hydrogen_bonds_accepted": 1}, {"atoms": "Ti6–F7", "group": "F", "length_ang": 1.815, "bond_order": 0.78, "charge": -0.5, "hydrogen_bonds_accepted": 0}, {"atoms": "Ti6–F8", "group": "F", "length_ang": 1.804, "bond_order": 0.82, "charge": -0.48, "hydrogen_bonds_accepted": 0}, {"atoms": "Ti6–F9", "group": "F", "length_ang": 1.807, "bond_order": 0.81, "charge": -0.49, "hydrogen_bonds_accepted": 0}, {"atoms": "Ti6–O12", "group": "O(P)", "length_ang": 1.948, "bond_order": 0.6, "charge": -0.93, "hydrogen_bonds_accepted": 0}, {"atoms": "Ti6–O15", "group": "OH₂", "length_ang": 2.146, "bond_order": 0.32, "charge": -0.71, "hydrogen_bonds_accepted": 0}, {"atoms": "Ti6–O17", "group": "OH₂", "length_ang": 2.085, "bond_order": 0.39, "charge": -0.71, "hydrogen_bonds_accepted": 0}]}], "barrier": {"at_25_C_kJ_per_mol": {"ωB97M-V": 53.7, "PBE0-D3(BJ)": 46.6, "r²SCAN-D4": 51.1, "LC-ωPBE-D3(BJ)": 47.3, "ωB97M-V in C-PCM": 58.1}, "range_over_the_methods_kJ_per_mol": 11.5, "that_range_as_percent_of_ωB97M-V's_barrier": 21, "by_ωB97M-V_it_runs": "from intermediate 1 to saddle 3", "its_parts_by_ωB97M-V_kJ_per_mol": {"energy_in_a_vacuum": 49.4, "the_continuum": 0.8, "zero_point_energy": 1.6, "thermal_enthalpy": -1.2, "minus_T_times_entropy": 3.1}, "the_same_rise_by_the_structures'_B3LYP-D4_kJ_per_mol": 40.5}, "rates": [{"celsius": 25, "barrier_by_ωB97M-V_kJ_per_mol": 53.7, "log10_of_the_rate_per_second_with_1_mol_per_L_of_etchant": {"ωB97M-V": 3.4, "PBE0-D3(BJ)": 4.6, "r²SCAN-D4": 3.8, "LC-ωPBE-D3(BJ)": 4.5, "ωB97M-V in C-PCM": 2.6}}, {"celsius": 80, "barrier_by_ωB97M-V_kJ_per_mol": 54.5, "log10_of_the_rate_per_second_with_1_mol_per_L_of_etchant": {"ωB97M-V": 4.8, "PBE0-D3(BJ)": 5.9, "r²SCAN-D4": 5.2, "LC-ωPBE-D3(BJ)": 5.7, "ωB97M-V in C-PCM": 4.2}}, {"celsius": 160, "barrier_by_ωB97M-V_kJ_per_mol": 55.9, "log10_of_the_rate_per_second_with_1_mol_per_L_of_etchant": {"ωB97M-V": 6.2, "PBE0-D3(BJ)": 7.1, "r²SCAN-D4": 6.5, "LC-ωPBE-D3(BJ)": 7.0, "ωB97M-V in C-PCM": 5.7}}], "net_reaction": {"about": "That bond's reaction with the neutral reagent, between separate molecules in the continuum with no explicit water, each at 1 mol/L but for water, which is pure. Against eight measured equilibria, ωB97M-V's net reactions are 28 kJ/mol (109%) too favourable for the four in which HF replaces a borate's OH, and 6 (47%) off on average for the rest.", "smiles": "O=P(O)(O)O + O[Si](O)(O)[O][Ti]([F])([F])[F] >> O=P(O)(O)[O][Ti]([F])([F])[F] + O[Si](O)(O)O", "free_energy_at_25_C_kJ_per_mol": {"ωB97M-V": 10.4, "PBE0-D3(BJ)": 9.4, "r²SCAN-D4": 9.2, "LC-ωPBE-D3(BJ)": 9.1, "CCSD(T)": 9.6, "ωB97M-V in C-PCM": 17.0}, "energy_without_thermal_terms_by_ωB97M-V_kJ_per_mol": 13.8}, "other_saddles_or_held_points": {"about": "These are the structures' own B3LYP-D4 energies, with no thermal terms, above the reactants' complex. None is on the paths above.", "list": [{"between": ["intermediate 2", "an intermediate with the bond whole, and a new group other than water on the metal"], "is_a_saddle": true, "energy_kJ_per_mol": 34.6, "changing_bonds_ang": ["Ti–O 2.77"]}, {"between": ["the products' complex", "an intermediate with the bond whole, and a new group other than water on the metal"], "is_a_saddle": false, "energy_kJ_per_mol": 53.0, "changing_bonds_ang": ["O–Ti 3.64"]}]}, "starts_in_the_search": 10689, "series": ["MF₃–OSi(OH)₃, in which what changes is the element M", "TiF₃–OSi(OH)₃ with each etchant"], "structures_ang": {"the separate cluster": ["O -1.096 0.666 -1.895", "Si -1.030 0.246 -0.325", "O -1.515 1.604 0.430", "O -1.903 -1.079 0.053", "O 0.498 -0.165 0.115", "Ti 2.173 -0.398 0.604", "F 3.035 -1.294 -0.663", "F 2.939 1.186 0.841", "F 2.221 -1.313 2.125", "H -0.870 0.013 -2.575", "H -1.592 1.612 1.396", "H -2.860 -1.077 -0.107"], "the reactants' complex": ["O 0.973 -3.533 -0.846", "Si 1.063 -1.932 -0.565", "O 0.434 -1.156 -1.868", "O 2.630 -1.502 -0.422", "O 0.218 -1.518 0.770", "Ti -0.714 -0.567 1.983", "F 0.482 0.892 2.126", "F -2.295 -1.475 1.950", "F -0.080 -1.346 3.495", "O 1.417 1.232 -2.358", "P 1.276 2.112 -1.071", "O 2.144 3.389 -1.384", "O 2.003 1.293 0.068", "O -0.097 2.518 -0.693", "O -1.609 0.619 0.463", "O -1.885 0.771 3.324", "O -2.227 -0.813 -1.777", "H 1.236 -4.158 -0.153", "H -0.557 -1.068 -1.919", "H 2.787 -0.558 -0.229", "H 1.043 0.300 -2.262", "H 3.064 3.229 -1.662", "H 1.486 1.214 0.919", "H -1.065 1.358 0.080", "H -1.936 0.103 -0.316", "H -2.834 0.845 3.130", "H -1.560 1.683 3.404", "H -2.761 -1.618 -1.681", "H -2.634 -0.315 -2.504"], "saddle 1": ["O -0.106 0.562 2.572", "Si -1.078 -0.729 2.434", "O -1.230 -1.468 3.879", "O -2.606 -0.365 1.939", "O -0.517 -1.726 1.268", "Ti 0.554 -2.392 -0.007", "F 2.066 -2.427 0.987", "F 1.517 -1.710 -1.435", "F 0.316 -4.151 -0.146", "O 0.886 0.734 -2.289", "P 0.588 1.588 -0.987", "O -0.927 1.974 -1.004", "O 1.240 2.985 -1.228", "O 1.047 0.859 0.228", "O -1.059 -2.046 -1.322", "O -2.612 0.006 -0.734", "O 3.823 3.045 -1.317", "H 0.361 0.805 1.723", "H -0.442 -1.608 4.426", "H -3.159 0.216 2.485", "H 1.146 -0.198 -2.088", "H -1.592 1.216 -0.906", "H 2.258 2.994 -1.264", "H -0.881 -2.043 -2.277", "H -2.797 -0.096 0.233", "H -3.468 0.091 -1.182", "H -1.685 -1.285 -1.137", "H 4.156 2.743 -2.178", "H 4.202 2.425 -0.673"], "intermediate 1": ["O 2.858 -1.043 1.495", "Si 1.665 -0.341 2.343", "O 1.974 -0.756 3.889", "O 1.651 1.309 2.168", "O 0.195 -0.813 1.838", "Ti -1.151 -1.071 0.652", "F -1.949 -2.512 1.437", "F -0.251 -2.216 -0.546", "F -2.395 0.085 1.348", "O 1.589 1.237 -1.640", "P 0.225 1.627 -0.993", "O -0.593 2.441 -2.024", "O 0.504 2.628 0.176", "O -0.512 0.402 -0.536", "O -2.724 -1.195 -0.989", "O -2.739 1.219 -2.621", "O 2.185 -1.229 -1.158", "H 2.730 -1.138 0.520", "H 1.445 -0.362 4.599", "H 2.429 1.805 2.469", "H 1.867 0.263 -1.504", "H -1.492 1.990 -2.293", "H 0.959 2.198 0.963", "H -3.635 -1.301 -0.666", "H -2.583 -1.931 -1.609", "H -3.541 1.713 -2.387", "H -2.753 0.417 -2.054", "H 1.325 -1.704 -1.075", "H 2.717 -1.721 -1.803"], "saddle 2": ["O -0.293 -2.457 -0.895", "Si -0.045 -2.257 0.718", "O -1.200 -3.155 1.444", "O 1.444 -2.738 1.177", "O -0.217 -0.657 1.012", "Ti 1.090 0.934 1.292", "F 2.327 2.248 1.479", "F 0.136 1.401 2.750", "F 2.186 -0.295 2.150", "O -0.549 1.861 -2.398", "P -1.017 2.342 -0.981", "O 0.055 1.928 0.043", "O -1.014 3.923 -1.091", "O -2.399 1.921 -0.614", "O 2.138 0.252 -0.429", "O 0.621 -0.457 -2.488", "O -2.513 0.070 1.179", "H -0.402 -3.347 -1.266", "H -1.130 -3.331 2.395", "H 1.992 -2.049 1.603", "H -0.146 0.934 -2.452", "H -2.689 0.445 2.058", "H -0.164 4.324 -1.346", "H 1.654 0.013 -1.268", "H 2.855 -0.392 -0.315", "H 0.209 -1.246 -2.056", "H 0.986 -0.751 -3.337", "H -1.353 -0.296 1.121", "H -2.563 0.832 0.513"], "intermediate 2": ["O 1.699 2.807 1.549", "Si 0.530 1.703 1.302", "O -0.483 2.386 0.244", "O -0.169 1.198 2.697", "O 1.138 0.280 0.696", "Ti 0.535 -1.858 0.759", "F 1.230 -1.819 2.440", "F 2.129 -2.153 -0.039", "F -0.050 -3.552 0.821", "O -1.550 0.683 -1.526", "P -0.784 -0.502 -2.017", "O 0.479 -0.136 -2.876", "O -1.716 -1.282 -3.031", "O -0.353 -1.478 -0.909", "O -1.162 -1.122 1.702", "O -3.244 -0.211 0.432", "O 2.596 0.632 -1.479", "H 2.348 2.665 2.255", "H -0.922 1.793 -0.423", "H -0.664 1.827 3.245", "H 1.763 0.402 -0.081", "H 1.296 0.161 -2.374", "H -1.338 -2.094 -3.413", "H -1.985 -0.839 1.183", "H -0.989 -0.401 2.349", "H -3.837 -0.883 0.062", "H -2.776 0.181 -0.344", "H 3.383 0.070 -1.576", "H 2.895 1.541 -1.650"], "saddle 3": ["O 1.125 3.348 1.857", "Si 0.449 1.959 1.316", "O -0.542 2.468 0.134", "O -0.329 1.166 2.541", "O 1.498 0.816 0.829", "Ti 0.432 -2.318 0.779", "F 1.304 -1.912 2.300", "F 1.932 -3.063 0.087", "F -0.534 -3.803 0.884", "O -1.468 0.494 -1.441", "P -0.571 -0.585 -1.940", "O 0.605 -0.100 -2.848", "O -1.424 -1.536 -2.869", "O 0.045 -1.453 -0.817", "O -1.093 -1.267 1.693", "O -3.239 -0.565 0.375", "O 2.620 1.036 -1.651", "H 1.717 3.312 2.623", "H -0.918 1.774 -0.465", "H -0.966 1.652 3.088", "H 1.947 0.916 -0.042", "H 1.391 0.349 -2.394", "H -0.953 -2.305 -3.237", "H -1.946 -1.081 1.186", "H -0.845 -0.409 2.130", "H -3.733 -1.287 -0.043", "H -2.750 -0.125 -0.360", "H 2.782 1.951 -1.936", "H 3.463 0.570 -1.779"], "the products' complex": ["O -2.051 -0.905 1.342", "Si -1.034 -2.068 0.855", "O -1.323 -3.450 1.668", "O -1.253 -2.236 -0.777", "O 0.546 -1.701 1.063", "Ti 1.888 1.702 -0.961", "F 3.271 1.421 0.181", "F 1.983 3.503 -0.933", "F 2.808 1.482 -2.501", "O -1.585 -0.101 -2.341", "P -1.316 1.278 -1.634", "O 0.147 1.698 -1.835", "O -2.111 2.320 -2.517", "O -1.719 1.265 -0.190", "O 1.724 -0.437 -0.990", "O 1.377 0.069 2.890", "O 0.755 1.646 0.788", "H -2.021 -0.060 0.821", "H -2.219 -3.820 1.673", "H -0.747 -2.911 -1.258", "H 0.860 0.224 3.697", "H 1.031 1.113 1.579", "H -3.078 2.205 -2.526", "H 1.294 -0.803 -1.781", "H 1.308 -0.902 -0.214", "H -1.457 -0.917 -1.774", "H 2.304 0.021 3.175", "H 0.838 -1.158 1.842", "H -0.220 1.522 0.656"]}, "run_times": ["search by a learned potential (OrbMol-v2) plus a model of solvation (29 atoms): 1,025 s on 32 vCPUs (AMD EPYC).", "convergence of saddles, with the descents to their ends, by B3LYP-D4 in C-PCM water, in PySCF, 6 runs (29 atoms): 742 to 1,868 s each on 16 vCPUs (AMD EPYC, Intel Xeon).", "relaxation of the lowest candidates by B3LYP-D4 in C-PCM water, in PySCF, 6 runs (29 atoms): 494 to 883 s each on 16 vCPUs (AMD EPYC, Intel Xeon).", "search by a learned potential (OrbMol-v2) plus a model of solvation, 6 runs (11 to 29 atoms): 82 to 1,702 s each on 16 vCPUs (AMD EPYC, Intel Xeon).", "vibrations by B3LYP-D4 in C-PCM water, in PySCF, 9 runs (29 atoms): 1,097 to 1,768 s each on 32 vCPUs (AMD EPYC, Intel Xeon).", "def2-TZVPD single points in PySCF, in four functionals in SMD water, and in ωB97M-V also in C-PCM and a vacuum, 11 runs (29 atoms): 1,174 to 2,033 s each on 8 vCPUs (AMD EPYC, Intel Xeon).", "relaxation of the lowest candidates by B3LYP-D4 in C-PCM water, in PySCF (12 atoms): 824 s on 8 vCPUs (AMD EPYC).", "vibrations by B3LYP-D4 in C-PCM water, in PySCF, 4 runs (11 to 17 atoms): 111 to 213 s each on 16 vCPUs (AMD EPYC, Intel Xeon).", "relaxation of the lowest candidates by B3LYP-D4 in C-PCM water, in PySCF, 5 runs (8 to 17 atoms): 57 to 1,019 s each on 4 vCPUs (AMD EPYC, Intel Xeon).", "def2-TZVPD single points in PySCF, in four functionals in SMD water, and in ωB97M-V also in C-PCM and a vacuum, 6 runs (8 to 17 atoms): 118 to 580 s each on 4 vCPUs (AMD EPYC, Intel Xeon).", "search by a learned potential (OrbMol-v2) plus a model of solvation, 2 runs (8 to 9 atoms): 161 to 208 s each on 4 vCPUs (AMD EPYC).", "vibrations by B3LYP-D4 in C-PCM water, in PySCF, 2 runs (8 to 9 atoms): 62 to 79 s each on 4 vCPUs (AMD EPYC)."]}